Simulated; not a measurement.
{"formula": "Sc4CoRhCu2", "space_group": "R-3m", "property": "magnetic ground state among collinear orders", "method": {"name": "r²SCAN", "program": "dft", "known_error": "On metals of V to Ni other than oxides and halides in our tests, it told rightly whether a magnet has a net moment or is an antiferromagnet in 82 of 96, made strong magnets' net moments 14% too large on average, and gave moments to 13 of 22 that have no magnetic order. Its competing phases and elements may have used any of our builds. Put on one zero, their energies agreed within 0.13 meV per atom in nine of ten, but about one magnetic run in fifty ended in another state."}, "notes": ["The moments are spins alone, and a site's is that within a sphere whose radius is about 0.4 of its atom's shortest bond.", "A label such as Sc1 counts that element's sites, in the structure's order.", "Moments that are too large can reverse the polarisation's sign, as they do in iron.", "r²SCAN puts the magnetic metals Cr, Fe and Co too low in energy beside many of their compounds, so one that has been made can seem unstable, most of all where that element is among its competing phases.", "In our tests r²SCAN made most magnetic metals' net moments too large, a few by over half. A weak moment can be several times too large, and even a large one may not be real."], "caution": "Some of these results are doubtful; see the notes after them.", "values": {"magnetic_order": "ferromagnetic", "kind_of_order_is_decided_in_this_method": false, "net_moment_μB_per_formula_unit": 0.42, "magnetisation_T": 0.037, "site_moments_μB": {"Sc1": -0.07, "Sc2": -0.16, "Co": 1.36, "Rh": 0.05}, "spin_polarisation_at_fermi_level_percent": -8, "list_of_orders": [{"order": "parallel spins", "energy_meV_per_magnetic_atom": 0}, {"order": "spins opposed in none of the Co–Co pairs at 4.54 Å and all at 7.87 Å", "energy_meV_per_magnetic_atom": 0.8}, {"order": "spins opposed in 1/3 of the Co–Co pairs at 4.54 Å and 1/6 at 7.87 Å", "energy_meV_per_magnetic_atom": 12.6}, {"order": "spins opposed in 2/3 of the Co–Co pairs at 4.54 Å and 1/3 at 7.87 Å", "energy_meV_per_magnetic_atom": 18.6}]}, "structure": {"cell": {"a": 4.539, "c": 22.257}, "sites": [["Sc", "6c", 0, 0, 0.1238], ["Sc", "6c", 0, 0, 0.3739], ["Co", "3a", 0, 0, 0], ["Rh", "3b", 0, 0, 0.5], ["Cu", "6c", 0, 0, 0.2512]], "relaxed_in": "r²SCAN", "starting_structure": "a calculated one from the Alexandria database"}, "ground_state": {"method": "r²SCAN", "program": "dft", "energy_above_hull_meV_per_atom": 22}, "notes_on_the_results": {"notes": ["By their coarse meshes of k-points, the list's energies can be several meV off.", "The polarisation is averaged over about 0.1 eV, and is negative since it favours the minority spin.", "The magnetic order is undecided, since the lowest states are too close to rank with confidence. One of them has opposed spins and no net moment, and the values are for another.", "This is the lowest state found from six collinear starts. The list's distances and energies, per Co, are from rougher runs with fewer k-points, on the structure relaxed from parallel spins. With the full k-points, and relaxed only where that promised a gain, the best other state lies 1.1 meV per Co higher. The list leaves out further states, from +53 up."]}}